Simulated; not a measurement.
{"formula": "Hf4SiC2As", "space_group": "P-6m2", "property": "relaxed structure and formation energy", "method": {"name": "r²SCAN", "program": "our DFT code", "known_error": "On alloys and other crystals with few anions or none in our tests, it missed measured formation enthalpies by 0.05 eV per atom and volumes by 1.5% on average. Its competing phases and elements may have used any of our builds. Put on one zero, their energies agreed within 0.13 meV per atom in nine of ten, but about one magnetic run in fifty ended in another state."}, "notes": ["A learned potential took the relaxation's first steps, and DFT finished it. No distortion of lower symmetry was looked for, except any that an order of spins or orbitals brings, so the crystal may be unstable against one.", "The values with spin–orbit coupling rest on a further run, with no atom moved. All the others leave it out.", "The hull is built from a list of measured and predicted phases of these elements, in the same method. Most of those were relaxed by a learned potential and then loosely by DFT, which in a few left the potential's cell as it was.", "In our tests the cohesive energies of 22 transition metals missed by 0.4 eV per atom on average, and a compound carries its elements' errors in proportion.", "The states at the Fermi level are averaged over about 0.1 eV.", "A label such as Hf1 counts that element's sites, in the structure's order.", "Our list of phases has no other structure of this formula, so none was compared."], "values": {"formation_energy_eV_per_atom": -0.963, "energy_above_hull_meV_per_atom": 87, "cohesive_energy_eV_per_atom": 6.99, "band_gap_eV": 0.0, "states_at_fermi_level_per_eV_per_atom": 0.31, "unenhanced_sommerfeld_coefficient_mJ_per_K2_per_mol_of_atoms": 0.74, "density_g_per_cm3": 11.15, "volume_Å3_per_atom": 15.65, "magnetic_order": "none", "formation_energy_with_spin_orbit_eV_per_atom": -0.963, "band_gap_with_spin_orbit_eV": 0.0, "states_at_fermi_level_with_spin_orbit_per_eV_per_atom": 0.32, "dimensions_of_bonding": 3, "is_polar": false, "nearest_neighbours_Å": {"Hf–C": 2.3, "Hf–As": 2.71, "Hf–Si": 2.81}, "neighbours": {"Hf1": "3 C at 2.30 Å, 3 As at 2.71 Å and 10 Hf (3 at 3.16, 6 at 3.36 and 1 at 3.77 Å) [HfC₃As₃ octahedron, angles 77 to 94°]", "Hf2": "3 C at 2.31 Å, 3 Si at 2.81 Å and 9 Hf (3 at 3.16 and 6 at 3.36 Å)", "Si": "6 Hf at 2.81 Å [trigonal prism]", "C": "6 Hf (3 at 2.30 and 3 at 2.31 Å)", "As": "6 Hf at 2.71 Å"}, "shortest_distances_of_other_pairs_Å": {"Si–Si": 3.36}, "lowest_mixture_of_other_formulas": [{"formula": "Hf3C2As", "space_group": "P6_3/mmc", "share_of_atoms": 0.75, "formation_energy_eV_per_atom": -1.114, "structure_is_from": "OQMD"}, {"formula": "HfSi", "space_group": "Pnma", "share_of_atoms": 0.25, "formation_energy_eV_per_atom": -0.857, "structure_is_from": "the Materials Project"}], "energy_above_that_mixture_meV_per_atom": 87}, "structure": {"cell": {"a": 3.36, "c": 12.809}, "sites": [["Hf", "2g", 0, 0, 0.3527], ["Hf", "2h", "1/3", "2/3", 0.1583], ["Si", "1a", 0, 0, 0], ["C", "2i", "2/3", "1/3", 0.256], ["As", "1d", "1/3", "2/3", 0.5]], "relaxed_in": "r²SCAN", "before_relaxation": {"source": "a calculated one from the Open Quantum Materials Database", "space_group": "P-6m2", "cell": {"a": 3.35, "c": 12.96}, "sites": [["Hf", "2g", 0, 0, 0.3508], ["Hf", "2h", "1/3", "2/3", 0.1582], ["Si", "1a", 0, 0, 0], ["C", "2i", "2/3", "1/3", 0.2549], ["As", "1d", "1/3", "2/3", 0.5]]}}, "repeats": [{"of": "relaxation and ground state", "report": ["VASP relaxed Hf₄SiC₂As again in r²SCAN, from our DFT code's structure but with its own starting spins, with VASP's own PAW files and energies of the elements. Our DFT code's values are in brackets.", "It has space group P-6m2, with a = 3.361 Å (3.360 Å), c = 12.794 Å (12.809 Å), and no atom shifted by more than 0.002 Å within the cell.", "Formation energy: −0.975 eV per atom (−0.963).", "Volume: 15.64 Å³ per atom (15.65).", "Gap: 0.00 eV (0.00)."], "run_times": {"this_calculation": ["The learned potential PET-OMat, finite-difference Hessian to precondition DFT's relaxation, 2 runs (8 atoms): 10 s each on 4 vCPUs (AMD EPYC)."]}}], "notes_on_the_results": {"notes": ["Through its 3 C and 3 As, Hf1 shares a face with 1 Hf, edges with 9 Hf, and corners with 9 Hf (Hf–C/As–Hf 138 to 180°). Through its 3 C, Hf2 shares edges with 3 Hf, and corners with 9 Hf (Hf–C–Hf 93 to 180°). That count leaves out Si.", "The formation energy is relative to hcp Hf, diamond Si, graphite and black As (not its usual form).", "No lower state came from starting with parallel spins."]}, "run_times": {"relaxation_and_ground_state": ["The learned potential PET-MAD, first guess at the structure, which DFT may not use (8 atoms): 9 s on 4 vCPUs (AMD EPYC).", "Our DFT code, r²SCAN single point, 5 runs (8 atoms): from 10 s (363 k-points, light settings) to 22 s (900 k-points) on 4 vCPUs (AMD EPYC), summing to 77 s.", "Our DFT code, r²SCAN relaxation (8 atoms, 363 k-points, 6 steps): 21 s on 4 vCPUs (AMD EPYC).", "Our DFT code, r²SCAN single point with band energies (8 atoms, 432 k-points, bands at 148 k-points): 29 s on 4 vCPUs (AMD EPYC).", "Our DFT code, r²SCAN single point with density of states (8 atoms, 243 k-points, 1,944-point k-mesh for the density of states): 22 s on 4 vCPUs (AMD EPYC).", "Our DFT code, r²SCAN+SOC single point with density of states (8 atoms, 243 k-points, 1,944-point k-mesh for the density of states): 27 s on 16 vCPUs (AMD EPYC).", "Together these used 18 vCPU-minutes."]}}